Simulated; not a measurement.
{"material": "amorphous Zn₀.₇Al₀.₃O₁.₁₅ on GaN", "family": "amorphous insulators on GaN and silicon carbide", "design": {"channel": "GaN", "host": "Zn", "guest": "Al", "share": 0.3, "nitrogen": 0}, "what": "one cell of amorphous Zn₀.₇Al₀.₃O₁.₁₅", "formula": "Al18Zn42O69", "method": "Quenched from the melt with the learned potential PET-MAD, which also gave the vibrations, and relaxed with its cell in r²SCAN (our DFT code). The gap with vibrations is from one snapshot, so its difference from the gap at rest is noisy. A gap is at Γ. It passes over one filled level for every 20 anions, and up to as many empty ones that are spread over fewer than ten atoms. The optical permittivity is from r²SCAN in VASP.", "check_against_measurements": {"summary": "Barriers for holes were compared with 18 photoemission values from three groups, mostly of simple oxides on GaN. A change of insulator within one group's values was 0.63 eV off, against 1.03 eV for predicting no change, but among the metal oxides alone it was hardly better than predicting no change. Barriers for electrons failed the same check (1.6 eV off, no better than no change), and oxynitrides, the interface's own dipole and the other properties are unchecked.", "properties": {"barrier for holes": {"bar": "missed, with an error in a change of 0.63 eV, where 0.5 was allowed and predicting no change gives 1.03", "least_change_taken_as_resolved": "0.65 eV"}}, "failed": {"barrier for electrons": "an error in a change of 1.63 eV, against a bar of 0.50 and 1.60 for predicting no change"}}, "known_limit": "Against 12 measured cases on GaN and SiC, ten of this method's conduction edges were within about 0.8 eV, as often high as low. MgO's was about 3 eV too low, and that of an oxide of Al and Ti 1.5 eV too high. So a change in the barrier for electrons between insulators was no better than predicting none.", "caveats": ["By our own rule, a cell is partly crystallised if its cations' strongest Bragg peak is over half a perfect crystal's. Glassy ones have 0.15 to 0.4 of it, and some lie between.", "The hybrid's gaps of these glasses can miss those of real films by about 2 eV either way. Silica's is 9.9 eV against a measured 8.9 (Afanas'ev and Stesmans, 2000), and MgO's barriers on GaN are 2.3 eV for holes and 0.1 for electrons, against a measured 1.2 and 2.8 (Supardan and colleagues, 2019)."], "quench_ps": 14.7, "partly_crystallised": false, "density_g_cm3": 3.967, "optical_permittivity_zz": 3.039, "gap_ev": {"r2scan": 2.161, "hse06": 3.42, "dielectric_dependent_pbe0": 4.935, "dielectric_dependent_pbe0_with_vibrations": 4.697}, "cations": {"Al": {"anions_around": 4.0, "median_bond_angstrom": 1.761}, "Zn": {"anions_around": 3.714, "median_bond_angstrom": 1.955}}, "largest_force_left_ev_angstrom": 0.03, "structure_from_learned_potential": {"lattice_angstrom": [[12.22, 0.0, 0.0], [0.0, 12.22, 0.0], [0.0, 0.0, 12.22]], "sites_fractional": [["Zn", 0.0981, 0.5771, 0.1257], ["Zn", 0.8549, 0.7368, 0.2652], ["Zn", 0.2216, 0.4533, 0.7967], ["O", 0.3099, 0.0499, 0.3207], ["O", 0.9057, 0.8982, 0.2384], ["Zn", 0.246, 0.0711, 0.7941], ["Al", 0.227, 0.272, 0.6245], ["O", 0.4723, 0.8864, 0.3245], ["Zn", 0.0757, 0.6017, 0.6321], ["Zn", 0.9111, 0.0752, 0.7479], ["O", 0.5592, 0.588, 0.8002], ["Zn", 0.4427, 0.7924, 0.0645], ["O", 0.9445, 0.9096, 0.0009], ["O", 0.9174, 0.535, 0.5849], ["Zn", 0.84, 0.2057, 0.0145], ["O", 0.2031, 0.642, 0.2537], ["Al", 0.9995, 0.8308, 0.5029], ["O", 0.506, 0.1004, 0.8409], ["O", 0.1962, 0.868, 0.9509], ["O", 0.5818, 0.7441, 0.114], ["O", 0.9253, 0.4625, 0.8177], ["O", 0.8684, 0.5949, 0.3356], ["Zn", 0.1688, 0.0051, 0.388], ["Al", 0.8376, 0.9641, 0.9164], ["Zn", 0.4712, 0.4607, 0.8042], ["O", 0.07, 0.3036, 0.9461], ["O", 0.3692, 0.6409, 0.1141], ["Zn", 0.4879, 0.7229, 0.7836], ["O", 0.2956, 0.3679, 0.5353], ["Zn", 0.3327, 0.5914, 0.9677], ["O", 0.9729, 0.5813, 0.9949], ["O", 0.1349, 0.183, 0.5542], ["Zn", 0.6161, 0.1081, 0.1189], ["O", 0.3558, 0.7132, 0.8619], ["O", 0.7487, 0.5657, 0.9305], ["O", 0.5578, 0.8431, 0.7229], ["Zn", 0.8584, 0.2039, 0.3033], ["O", 0.8572, 0.096, 0.5998], ["O", 0.6612, 0.6629, 0.5009], ["O", 0.677, 0.5017, 0.1751], ["O", 0.0765, 0.1235, 0.3359], ["O", 0.0755, 0.7846, 0.1611], ["Al", 0.7983, 0.0073, 0.5033], ["Zn", 0.9926, 0.5789, 0.4258], ["O", 0.464, 0.1036, 0.1263], ["O", 0.7536, 0.3246, 0.2881], ["Zn", 0.1904, 0.2248, 0.9919], ["Zn", 0.9125, 0.7738, 0.73], ["Zn", 0.7026, 0.3596, 0.1244], ["Zn", 0.5526, 0.5772, 0.4287], ["Al", 0.7008, 0.5843, 0.7959], ["Al", 0.0737, 0.6289, 0.8951], ["Zn", 0.0982, 0.0423, 0.6213], ["O", 0.0219, 0.7446, 0.3885], ["O", 0.862, 0.104, 0.8984], ["Zn", 0.6905, 0.8523, 0.0778], ["O", 0.3078, 0.4642, 0.3237], ["Zn", 0.7871, 0.4782, 0.2874], ["O", 0.1335, 0.3423, 0.3864], ["O", 0.4937, 0.2408, 0.3601], ["Al", 0.8734, 0.4423, 0.6872], ["O", 0.5565, 0.4312, 0.4733], ["O", 0.1302, 0.5785, 0.7759], ["Zn", 0.4803, 0.965, 0.7744], ["Al", 0.1308, 0.7573, 0.2969], ["O", 0.3179, 0.9354, 0.7578], ["O", 0.1762, 0.6312, 0.9973], ["O", 0.7668, 0.6985, 0.7324], ["Al", 0.067, 0.2271, 0.434], ["Al", 0.8473, 0.2364, 0.5618], ["O", 0.7058, 0.9883, 0.156], ["Al", 0.8709, 0.4893, 0.9472], ["Zn", 0.6385, 0.2983, 0.3939], ["O", 0.9445, 0.1982, 0.1619], ["O", 0.3429, 0.4587, 0.8871], ["O", 0.9042, 0.303, 0.6759], ["O", 0.5161, 0.3461, 0.7173], ["Zn", 0.9989, 0.3436, 0.0866], ["Zn", 0.7199, 0.8026, 0.4808], ["O", 0.3082, 0.1871, 0.7053], ["Zn", 0.0196, 0.323, 0.8005], ["O", 0.2727, 0.1023, 0.9524], ["Zn", 0.904, 0.7359, 0.9953], ["Al", 0.7781, 0.9519, 0.272], ["O", 0.8522, 0.3744, 0.0285], ["Zn", 0.7018, 0.8477, 0.7769], ["Zn", 0.4361, 0.068, 0.9775], ["Zn", 0.6256, 0.3795, 0.6141], ["O", 0.1827, 0.2316, 0.1521], ["Zn", 0.4149, 0.1496, 0.2658], ["O", 0.7166, 0.8918, 0.9311], ["Al", 0.3377, 0.9148, 0.2824], ["Al", 0.3425, 0.5957, 0.2533], ["O", 0.6926, 0.2235, 0.0614], ["Al", 0.3174, 0.8513, 0.8729], ["O", 0.46, 0.6441, 0.3255], ["Al", 0.0761, 0.1432, 0.1949], ["O", 0.0977, 0.0146, 0.1352], ["O", 0.4303, 0.9031, 0.9503], ["O", 0.6627, 0.958, 0.5259], ["O", 0.9272, 0.2509, 0.4443], ["Zn", 0.2198, 0.7602, 0.0842], ["Zn", 0.1894, 0.3636, 0.2382], ["O", 0.1462, 0.3528, 0.7102], ["Zn", 0.5573, 0.9478, 0.4258], ["O", 0.0765, 0.0331, 0.7749], ["O", 0.2219, 0.8553, 0.343], ["O", 0.0827, 0.9468, 0.5064], ["O", 0.7094, 0.8272, 0.3196], ["O", 0.7324, 0.4809, 0.6949], ["Zn", 0.5604, 0.7589, 0.2712], ["O", 0.1323, 0.5498, 0.4918], ["O", 0.0137, 0.7475, 0.618], ["O", 0.8613, 0.8763, 0.505], ["Al", 0.2145, 0.446, 0.4415], ["O", 0.321, 0.8763, 0.1438], ["O", 0.8038, 0.7301, 0.1102], ["Al", 0.0021, 0.9075, 0.1347], ["Zn", 0.4206, 0.3531, 0.4387], ["Zn", 0.0627, 0.9032, 0.872], ["O", 0.8576, 0.9199, 0.7753], ["O", 1.0, 0.7502, 0.8648], ["Zn", 0.2372, 0.9885, 0.059], ["Zn", 0.7783, 0.6093, 0.5811], ["O", 0.0664, 0.4427, 0.1832], ["Zn", 0.6871, 0.62, 0.0785], ["Zn", 0.4545, 0.2136, 0.755], ["O", 0.7138, 0.276, 0.5347], ["O", 0.794, 0.0604, 0.3668]]}, "structure_after_r2scan": {"lattice_angstrom": [[12.199, -0.12, -0.147], [-0.12, 12.377, 0.144], [-0.147, 0.144, 12.025]], "sites_fractional": [["Zn", 0.0991, 0.5729, 0.1284], ["Zn", 0.8564, 0.7378, 0.2678], ["Zn", 0.2213, 0.4538, 0.7998], ["O", 0.3128, 0.0444, 0.3224], ["O", 0.9084, 0.8994, 0.241], ["Zn", 0.2494, 0.0729, 0.7974], ["Al", 0.2287, 0.275, 0.6291], ["O", 0.4739, 0.883, 0.3331], ["Zn", 0.0778, 0.6042, 0.6316], ["Zn", 0.9165, 0.0745, 0.7488], ["O", 0.5561, 0.5932, 0.7904], ["Zn", 0.4407, 0.7911, 0.0681], ["O", 0.9432, 0.907, 0.999], ["O", 0.9161, 0.5367, 0.5813], ["Zn", 0.8356, 0.2028, 0.0089], ["O", 0.2001, 0.643, 0.2555], ["Al", 0.0025, 0.8307, 0.5021], ["O", 0.5081, 0.0977, 0.8448], ["O", 0.1973, 0.8692, 0.9508], ["O", 0.5817, 0.7431, 0.1162], ["O", 0.9263, 0.4658, 0.8184], ["O", 0.8642, 0.5923, 0.3337], ["Zn", 0.172, 0.0034, 0.3868], ["Al", 0.8347, 0.9615, 0.9136], ["Zn", 0.4718, 0.4628, 0.805], ["O", 0.0726, 0.3018, 0.9456], ["O", 0.3666, 0.6438, 0.1145], ["Zn", 0.4826, 0.7253, 0.7779], ["O", 0.2981, 0.3714, 0.539], ["Zn", 0.3295, 0.596, 0.9654], ["O", 0.9701, 0.5798, 0.9991], ["O", 0.1363, 0.1835, 0.5596], ["Zn", 0.6186, 0.1031, 0.1189], ["O", 0.3506, 0.717, 0.8556], ["O", 0.7473, 0.567, 0.9267], ["O", 0.5523, 0.847, 0.7163], ["Zn", 0.8558, 0.2051, 0.2997], ["O", 0.8601, 0.0996, 0.5994], ["O", 0.6603, 0.6667, 0.4968], ["O", 0.6738, 0.4953, 0.1647], ["O", 0.079, 0.1238, 0.3393], ["O", 0.0746, 0.7878, 0.1603], ["Al", 0.8034, 0.0078, 0.5043], ["Zn", 0.9895, 0.577, 0.4269], ["O", 0.467, 0.0942, 0.1331], ["O", 0.7511, 0.3229, 0.2845], ["Zn", 0.1917, 0.2219, 0.9928], ["Zn", 0.9119, 0.7757, 0.7271], ["Zn", 0.7018, 0.3557, 0.1171], ["Zn", 0.5502, 0.5763, 0.4301], ["Al", 0.6981, 0.5885, 0.7894], ["Al", 0.0693, 0.6262, 0.8953], ["Zn", 0.1036, 0.0398, 0.6218], ["O", 0.0189, 0.7441, 0.3878], ["O", 0.8601, 0.1007, 0.8969], ["Zn", 0.6905, 0.8498, 0.0738], ["O", 0.3066, 0.4665, 0.3252], ["Zn", 0.7831, 0.4764, 0.2822], ["O", 0.1333, 0.3423, 0.3892], ["O", 0.487, 0.2488, 0.3569], ["Al", 0.871, 0.4452, 0.6865], ["O", 0.5574, 0.4313, 0.4718], ["O", 0.1288, 0.5763, 0.779], ["Zn", 0.4831, 0.9646, 0.778], ["Al", 0.1299, 0.7564, 0.2983], ["O", 0.317, 0.9409, 0.7553], ["O", 0.1741, 0.6316, 0.9987], ["O", 0.765, 0.7024, 0.7245], ["Al", 0.0672, 0.226, 0.436], ["Al", 0.8473, 0.2387, 0.5609], ["O", 0.714, 0.987, 0.1461], ["Al", 0.8672, 0.4898, 0.9465], ["Zn", 0.6348, 0.3012, 0.3907], ["O", 0.9444, 0.196, 0.16], ["O", 0.3459, 0.4638, 0.8903], ["O", 0.9026, 0.3086, 0.6756], ["O", 0.5224, 0.3487, 0.7262], ["Zn", 0.9983, 0.3406, 0.0835], ["Zn", 0.7245, 0.8044, 0.4838], ["O", 0.3113, 0.1929, 0.7132], ["Zn", 0.0188, 0.326, 0.799], ["O", 0.2747, 0.1026, 0.9579], ["Zn", 0.9068, 0.7333, 0.9985], ["Al", 0.7811, 0.9518, 0.2697], ["O", 0.8506, 0.3706, 0.024], ["Zn", 0.7004, 0.8479, 0.766], ["Zn", 0.4368, 0.0629, 0.9818], ["Zn", 0.6261, 0.3771, 0.6152], ["O", 0.1862, 0.2294, 0.1553], ["Zn", 0.4141, 0.1486, 0.2671], ["O", 0.7121, 0.8896, 0.9235], ["Al", 0.3393, 0.9111, 0.2877], ["Al", 0.3396, 0.5984, 0.2548], ["O", 0.6894, 0.2208, 0.056], ["Al", 0.3153, 0.8527, 0.8701], ["O", 0.457, 0.6482, 0.3286], ["Al", 0.0762, 0.1423, 0.1957], ["O", 0.098, 0.0163, 0.1361], ["O", 0.4304, 0.9012, 0.9505], ["O", 0.6701, 0.9552, 0.5339], ["O", 0.9275, 0.2505, 0.4426], ["Zn", 0.2166, 0.7605, 0.0836], ["Zn", 0.192, 0.36, 0.2394], ["O", 0.1473, 0.3543, 0.7104], ["Zn", 0.5566, 0.9413, 0.4399], ["O", 0.0781, 0.0324, 0.7765], ["O", 0.2223, 0.8522, 0.3481], ["O", 0.0873, 0.9456, 0.5071], ["O", 0.7117, 0.8289, 0.3193], ["O", 0.7313, 0.4852, 0.6922], ["Zn", 0.5625, 0.7613, 0.2758], ["O", 0.132, 0.5496, 0.4924], ["O", 0.0164, 0.7471, 0.6195], ["O", 0.8666, 0.8792, 0.5062], ["Al", 0.2126, 0.4475, 0.444], ["O", 0.3212, 0.8736, 0.1475], ["O", 0.8034, 0.7298, 0.1099], ["Al", 0.0019, 0.9088, 0.1354], ["Zn", 0.4166, 0.3579, 0.4349], ["Zn", 0.0604, 0.9009, 0.8723], ["O", 0.8591, 0.9193, 0.7725], ["O", 0.9994, 0.7481, 0.8657], ["Zn", 0.2369, 0.9865, 0.0631], ["Zn", 0.7789, 0.6093, 0.5737], ["O", 0.0687, 0.4369, 0.1814], ["Zn", 0.6848, 0.6215, 0.0773], ["Zn", 0.4607, 0.2162, 0.763], ["O", 0.7132, 0.2779, 0.5345], ["O", 0.794, 0.059, 0.3643]]}, "run_times": ["r²SCAN and HSE06 on the channel's crystal in our DFT code (4 atoms): 11 s on 16 vCPUs (Intel Xeon).", "melt, quench and vibrations of the glass with PET-MAD, 6 runs (129 atoms): 1,602 to 2,040 s each on 4 vCPUs (AMD EPYC, Intel Xeon).", "r²SCAN relaxation of the glass in our DFT code, 6 runs (129 atoms): 251 to 1,633 s each on 16 vCPUs (Intel Xeon).", "levels of the glass in our DFT code, once with HSE06 and twice with dielectric-dependent PBE0, 6 runs (129 atoms): 436 to 1,385 s each on 16 vCPUs (Intel Xeon).", "melt and quench of the insulator on the channel with PET-MAD, 10 runs (319 atoms): 819 to 1,285 s each on 16 vCPUs (AMD EPYC, Intel Xeon).", "r²SCAN relaxation of the stack in our DFT code, 10 runs (409 atoms): 409 to 1,229 s each on 16 vCPUs (Intel Xeon)."]}